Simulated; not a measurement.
{"formula": "La4O4Se3", "space_group": "Amm2", "property": "effective masses", "method": {"name": "r²SCAN without spin–orbit coupling or phonons, as the bare bands' conductivity masses, averaged over each edge's carriers at 300 K", "program": "The DFT code and BoltzTraP2 26.3.1", "known_error": "In our tests against HSE06 with spin–orbit coupling, r²SCAN's mean masses were 8% off for the electrons of 12 semiconductors and 13% off for the holes of nine, which were mostly too light."}, "notes": ["A carrier's mass is the harmonic mean over directions.", "The distance to the next band is the least at one k-point, among the states within 0.1 eV of the edge.", "Coordinates of k are in the reciprocal axes of the conventional cell.", "The remaining notes are on the crystal's structure and ground state.", "The gap in r²SCAN is typically 20 to 30% too narrow, by our tests."], "values": {"electron_mass_mₑ": 0.3, "electron_masses_by_direction_mₑ": {"along a": 0.11, "along b": 2.2, "along c": 3.1}, "electron_density_of_states_mass_mₑ": 0.79, "effective_density_of_conduction_states_at_300_K_per_cm3": 1.8e+19, "conduction_bottom_at": "zone-boundary point k = (0.5, 0, 0)", "distance_to_the_next_conduction_band_eV": 1.06, "hole_mass_mₑ": 0.46, "hole_masses_by_direction_mₑ": {"along a": 0.16, "along b": 9.1, "along c": 23}, "hole_density_of_states_mass_mₑ": 3.8, "effective_density_of_valence_states_at_300_K_per_cm3": 1.8e+20, "valence_top_at": "near k = (0.5, 0.33, 0.92)", "distance_to_the_next_valence_band_eV": 0.0}, "structure": {"cell": {"a": 8.571, "b": 4.107, "c": 13.245}, "sites": [["La", "2a", 0, 0, 0], ["La", "2b", 0.5, 0, 0.0174], ["La", "4c", 0.2368, 0, 0.6844], ["O", "2a", 0, 0, 0.5864], ["O", "2b", 0.5, 0, 0.6148], ["O", "4c", 0.244, 0, 0.0892], ["Se", "2a", 0, 0, 0.3106], ["Se", "4c", 0.3548, 0, 0.3569]], "relaxed_in": "r²SCAN", "starting_structure": "a measured one from the Crystallography Open Database"}, "ground_state": {"method": "r²SCAN", "program": "dft", "energy_above_hull_meV_per_atom": 0, "magnetic_order": "none"}, "run_times": {"this_property": ["r²SCAN single point with band energies, 2 runs (11 atoms, 48 k-points): 9 s (bands at 1 k-point) and 19 s (bands at 56 k-points) on 4 vCPUs (AMD EPYC).", "r²SCAN single point with band energies, 5 runs (11 atoms, 48 k-points): from 18 s (bands at 257 k-points) to 33 s (bands at 320 k-points) on 16 vCPUs, summing to 2.0 min.", "BoltzTraP2, band interpolation and Boltzmann transport (11 atoms, 3 bands, 697 irreducible k-points): 21 s on 4 vCPUs (Intel Xeon).", "Together these used 35 vCPU-minutes."]}}